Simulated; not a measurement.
{"formula": "AgAu7In2Sn2", "space_group": "I4/mmm", "property": "relaxed structure and formation energy", "method": {"name": "r²SCAN", "program": "dft", "known_error": "On alloys and other crystals with few anions or none in our tests, it missed measured formation enthalpies by 0.05 eV per atom and volumes by 1.5% on average. Its competing phases and elements may have used any of our builds. Put on one zero, their energies agreed within 0.13 meV per atom in nine of ten, but about one magnetic run in fifty ended in another state."}, "notes": ["The values with spin–orbit coupling rest on a further run, with no atom moved. All the others leave it out.", "The hull is built from a list of measured and predicted phases of these elements, in the same method. Most of those were relaxed by a learned potential and then loosely by DFT, which in a few left the potential's cell as it was.", "In our tests the cohesive energies of 22 transition metals missed by 0.4 eV per atom on average, and a compound carries its elements' errors in proportion.", "The states at the Fermi level are averaged over about 0.1 eV.", "A label such as Au1 counts that element's sites, in the structure's order.", "The formation energy is relative to fcc Ag, fcc Au, tetragonal In and grey Sn.", "Our list of phases has no other structure of this formula, so none was compared.", "r²SCAN puts grey tin, the reference for Sn, about 0.1 eV per atom too far below white tin, the metal (against the real difference in Mehl et al., arXiv:2010.07168). So a metal's formation energy can be about 0.1 eV too high for each Sn atom, as our fit to measured intermetallics also finds, with a wide scatter. That changes its energy above the hull only where elemental Sn is a competing phase."], "values": {"formation_energy_eV_per_atom": -0.087, "energy_above_hull_meV_per_atom": 75, "cohesive_energy_eV_per_atom": 3.27, "band_gap_eV": 0.0, "states_at_fermi_level_per_eV_per_atom": 0.35, "unenhanced_sommerfeld_coefficient_mJ_per_K2_per_mol_of_atoms": 0.82, "density_g_per_cm3": 12.04, "volume_Å3_per_atom": 22.45, "magnetic_order": "none", "formation_energy_with_spin_orbit_eV_per_atom": -0.094, "band_gap_with_spin_orbit_eV": 0.0, "states_at_fermi_level_with_spin_orbit_per_eV_per_atom": 0.34, "dimensions_of_bonding": 3, "is_polar": false, "nearest_neighbours_Å": {"Au–In": 2.68, "Ag–Au": 2.81, "Au–Au": 2.81, "Au–Sn": 2.82}, "neighbours": {"Ag": "12 Au (4 at 2.81 and 8 at 2.98 Å) [cuboctahedron]", "Au1": "4 Ag at 2.81 Å and 8 Au at 2.98 Å [cuboctahedron]", "Au2": "1 In at 2.68 Å and 5 Sn (1 at 2.82 and 4 at 2.84 Å)", "Au3": "6 Au (4 at 2.81 and 2 at 2.98 Å), 2 In at 2.83 Å and 2 Ag at 2.98 Å", "In": "5 Au (1 at 2.68 and 4 at 2.83 Å)", "Sn": "5 Au (1 at 2.82 and 4 at 2.84 Å) [square pyramid]"}, "shortest_distances_of_other_pairs_Å": {"Sn–Sn": 3.68, "Ag–Ag": 3.97, "In–In": 3.97}, "lowest_mixture_of_other_formulas": [{"formula": "Au2InSn", "space_group": "P2_1/m", "share_of_atoms": 0.667, "formation_energy_eV_per_atom": -0.214, "structure_is_from": "Alexandria"}, {"formula": "AgAu3", "space_group": "Pm-3m", "share_of_atoms": 0.333, "formation_energy_eV_per_atom": -0.06, "structure_is_from": "the Materials Project"}], "energy_above_that_mixture_meV_per_atom": 75}, "structure": {"cell": {"a": 3.97, "c": 34.185}, "sites": [["Ag", "2a", 0, 0, 0], ["Au", "2b", 0, 0, 0.5], ["Au", "4e", 0, 0, 0.2976], ["Au", "8g", 0, 0.5, 0.0651], ["In", "4e", 0, 0, 0.376], ["Sn", "4e", 0, 0, 0.2152]], "relaxed_in": "r²SCAN", "before_relaxation": {"source": "a calculated one from the Alexandria database", "space_group": "C2/m", "cell": {"a": 5.736, "b": 5.742, "c": 15.972, "beta": 95.51}, "sites": [["Ag", "2a", 0, 0, 0], ["Au", "2b", 0, 0.5, 0], ["Au", "4i", 0.3293, 0, 0.561], ["Au", "8j", 0.2195, 0.2492, 0.8612], ["In", "4i", 0.44, 0, 0.7346], ["Sn", "4i", 0.1373, 0, 0.3917]]}}, "notes_on_the_results": {"notes": ["DFT reaches this structure both by itself and after a learned potential has taken the relaxation's first steps. No distortion of lower symmetry was looked for, except any that an order of spins or orbitals brings, so the crystal may be unstable against one.", "The crystal's relaxation began in space group C2/m with 12 atoms in the primitive cell, and ended within 0.03 Å of the higher symmetry of space group I4/mmm.", "No lower state came from starting with parallel spins."]}, "run_times": {"relaxation_and_ground_state": ["The learned potential PET-MAD, first guess at the structure, which DFT may not use (12 atoms): 16 s on 4 vCPUs (Intel Xeon).", "r²SCAN single point, 3 runs (12 atoms): from 29 s (36 k-points, spin-polarised) to 31 s (128 k-points, light settings) on 4 vCPUs (Intel Xeon), summing to 91 s.", "r²SCAN single point, 2 runs (12 atoms, 128 k-points, spin-polarised, light settings): 11 to 15 s each on 16 vCPUs (Intel Xeon).", "r²SCAN relaxation, 6 runs (12 atoms): from 9 s (64 k-points, 5 steps) to 69 s (192 k-points, 12 steps) on 16 vCPUs (Intel Xeon), summing to 3.5 min.", "r²SCAN single point with band energies (12 atoms, 192 k-points, bands at 227 k-points): 40 s on 16 vCPUs (Intel Xeon).", "r²SCAN single point with density of states (12 atoms, 100 k-points, 800-point k-mesh for the density of states): 25 s on 16 vCPUs (Intel Xeon).", "r²SCAN+SOC single point with density of states (12 atoms, 100 k-points, 800-point k-mesh for the density of states): 1.7 min on 16 vCPUs (Intel Xeon).", "Together these used 1.9 vCPU-hours."]}}